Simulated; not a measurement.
{"formula": "WMnP", "space_group": "P2_1/m", "property": "Bader charges", "method": {"name": "r²SCAN, with Bader's analysis of the density", "program": "our DFT code", "known_error": "In our tests on over 100 crystals, our DFT code's and VASP's mean charges of an element differed by 0.01 e in the median, and by about 0.3 e at most, in perchlorates, where our DFT code's match a calculation with all the electrons."}, "notes": ["Sites are numbered by element in the order of the structure's list, and are given only where an element's atoms differ by 0.05 e or more.", "A Bader charge is not an oxidation state: in a salt it's usually smaller, and in an alloy it also counts how the atoms share the space.", "Our own script averages the atoms' charges, and gives any maximum of the density on a bond between two like atoms of a non-metal or metalloid to those atoms.", "Electrons between the atoms, as in an electride, count as an atom's unless the density has a maximum there.", "The values leave out spin–orbit coupling.", "The remaining notes are on the crystal's structure and ground state.", "r²SCAN can give a metal moments that are too large, or that the real one lacks, and can choose the wrong order."], "caution": "The crystal's structure or ground state is in some doubt; see the notes after the results.", "structure": {"cell": {"a": 6.016, "b": 3.638, "c": 10.323, "beta": 90.17}, "sites": [["W", "2e", 0.0306, 0.25, 0.2184], ["W", "2e", 0.5438, 0.25, 0.116], ["W", "2e", 0.6465, 0.25, 0.4151], ["Mn", "2e", 0.0004, 0.25, 0.5867], ["Mn", "2e", 0.1371, 0.25, 0.9639], ["Mn", "2e", 0.6304, 0.25, 0.7035], ["P", "2e", 0.2435, 0.25, 0.4195], ["P", "2e", 0.2596, 0.25, 0.7524], ["P", "2e", 0.7567, 0.25, 0.9128]], "relaxed_in": "r²SCAN", "starting_structure": "a calculated one from the Alexandria database"}, "values": {"mean_charges_e": {"W": 0.79, "Mn": 0.43, "P": -1.22}, "charges_of_unlike_sites_e": {"P1": -1.19, "P2": -1.26, "P3": -1.21}, "mean_basin_volumes_Å3": {"W": 14.0, "Mn": 9.6, "P": 14.1}}, "ground_state": {"method": "r²SCAN", "program": "our DFT code", "energy_above_hull_meV_per_atom": 127, "magnetic_order": "antiferromagnetic"}, "notes_on_the_results": {"notes": ["The remaining notes are on the crystal's structure and ground state.", "Another structure of this formula, one built by analogy with a form of WCoP, in space group Pnma, lies 20 meV per atom below the crystal."]}, "run_times": {"this_property": ["Our DFT code, r²SCAN single point with Bader charges (36 atoms, 216 k-points, spin-polarised): 4.4 min on 16 vCPUs (Intel Xeon)."]}}